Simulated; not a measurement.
{"formula": "Y4TeSe3", "space_group": "P6_3/mmc", "property": "optical response and colour of a metal", "method": {"name": "r²SCAN+rVV10", "program": "dft", "known_error": "In our tests on 21 metals, its reflectance near 633 nm missed the measured one by 4 percentage points in the median, but by 19 to 28 in copper, TiN and AuAl₂, and in an earlier test by 38 in VN."}, "notes": ["The spectrum is that of independent particles, without local fields or spin–orbit coupling. The free electrons' damping isn't calculated, but taken as 0.1 eV. The transitions between bands are smeared by 0.1 eV, and their lifetimes, which would smooth peaks and dips, are left out.", "A reflectance is a flat surface's at normal incidence, and the colour is that of its mirror reflection in daylight. They and ε are means over polarisations. The film is free-standing and has that mean ε, and the sunlight is AM1.5G. The sphere is far smaller than the wavelength, and a value for a range is a mean over photon energy.", "The lowest plasmon is taken as the first energy at which ε₁ rises through zero with an ε₂ under 2, or under 5 if that zero is sharp. The strongest peak of energy loss can lie far higher. Over 8 eV ε₁ often grazes zero, so the plasmon can be many eV wide, and another zero could have counted. Its energy hasn't been tested against measurement."], "structure": {"cell": {"a": 4.087, "c": 27.548}, "sites": [["Y", "4e", 0, 0, 0.1767], ["Y", "4f", "1/3", "2/3", 0.0631], ["Te", "2c", "1/3", "2/3", 0.25], ["Se", "2a", 0, 0, 0], ["Se", "4f", "1/3", "2/3", 0.6196]], "relaxed_in": "r²SCAN+rVV10", "starting_structure": "a calculated one from the Alexandria database"}, "values": {"unscreened_plasma_energy_of_free_electrons_eV": 2.72, "least_unscreened_plasma_energy_over_polarisations_eV": 2.13, "polarisation_of_plasmon_and_onset": "across c", "lowest_plasmon_eV": 15.43, "interband_onset_eV": null, "reflectance_percent": {"450 nm": 19, "550 nm": 57, "633 nm": 73, "650 nm": 75}, "permittivity_at_633_nm": {"ε1": -7.7, "ε2": 4.3}, "interband_ε2": {"0.5 eV": 100, "0.75 eV": 43, "1 eV": 23, "1.25 eV": 27, "1.5 eV": 16, "2 eV": 3.9, "3 eV": 2.6, "5 eV": 7.0}, "plasmonic_quality_−ε1/ε2_at_633_nm": 1.8, "colour_CIELAB": {"L*": 79, "a*": 6, "b*": 46, "C*": 46}, "sunlight_absorbed_by_an_opaque_piece_percent": 38, "daylight_through_a_10_nm_film_percent": 70, "width_of_hyperbolic_range_eV": 0.0, "absorption_of_a_small_sphere_in_water_um2_per_um3": {"400 to 700 nm": 43, "700 to 1350 nm": 5.3}, "mean_interband_ε2_from_800_to_2500_nm": 35}, "ground_state": {"method": "r²SCAN+rVV10", "program": "dft", "energy_above_hull_meV_per_atom": 5, "magnetic_order": "none"}, "notes_on_the_results": {"notes": ["The free electrons' plasma energy is 2.72 eV (3.0 across c and 2.1 along c). The plasmon is given for light polarised across c, where the crystal conducts best. That polarisation's ε₁ first rises through zero at 2.53 eV, but with an ε₂ of 2.4 that is too damped to count as a plasmon. With such a loss a zero counts only if its width is under a fifth of its energy, and this one's width is 0.81 eV. The lowest zero that is sharp, or has little loss, is the plasmon at 15.43 eV.", "Up to 8 eV, the mean ε₂ of the transitions between bands has a local peak of 7.9 at 6.4 eV. For light polarised across c, the ε₂ of the transitions between bands is already over 1 at 0.3 eV, the lowest energy that is looked at, so no onset is given. A clear window, in which it stays under 1 just above the plasmon, is looked for only where the plasmon lies under 5 eV.", "At 633 nm, depending on the polarisation, it reflects 71% across c and 77% along c, a contrast of 5 points by the unrounded values.", "Between 0.5 and 5 eV, a small sphere of it in water absorbs with its most prominent peak at 2.26 eV, where its cross-section for each volume is 80 μm² per μm³ and ε is −2.4 + 2.4i for the polarisation that absorbs most. The sphere's plasmon needs ε₁ near −3.5 and a small ε₂.", "From 0.71 eV to 1.22 eV, ε₁ is negative for one polarisation and positive for another, and that is the widest of several such stretches. But to count as hyperbolic it has to be larger in size than ε₂ in both, and no such range is 0.05 eV wide. Within that stretch it comes nearest at 0.96 eV, where ε is −38 + 23i across c and 23 + 27i along c."]}, "run_times": {"this_property": ["r²SCAN+rVV10 single point with independent-particle optics (16 atoms, 242 k-points, 260 bands, k·p interpolation between the k-points): 65 s on 16 vCPUs (AMD EPYC)."]}}